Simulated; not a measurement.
{"formula": "YScCr2O6", "space_group": "R3", "property": "refractive index and optical absorption", "method": {"name": "r²SCAN+U by independent particles, moved to HSE06's gap, without excitons, local fields, phonons or spin–orbit coupling", "program": "dft", "known_error": "We have no test on magnets, and in our tests on 54 other crystals with direct gaps over 1.2 eV, it missed the refractive index measured below the gap by 3% on average."}, "notes": ["In a magnet one shift for all transitions is crude, and those within an ion's own shell, which colour many such crystals, are missing.", "The onsets share the error of HSE06's gap. In our tests on 44 magnetic insulators of 3d metals, HSE06 missed the measured gap, mostly an edge of absorption, by 0.7 eV on average, and was usually too wide.", "The remaining notes are on the crystal's structure and ground state.", "In our tests on oxides, the gap in r²SCAN with a U missed measured ones by 0.5 eV on average, and was about as often too wide as too narrow.", "r²SCAN+U can choose the wrong magnetic order, or give one to a crystal that really has none."], "structure": {"cell": {"a": 5.29, "c": 13.541}, "sites": [["Y", "3a", 0, 0, 0], ["Sc", "3a", 0, 0, 0.4866], ["Cr", "3a", 0, 0, 0.2746], ["Cr", "3a", 0, 0, 0.7774], ["O", "9b", 0.0134, 0.3824, 0.5343], ["O", "9b", 0.0201, 0.607, 0.0373]], "relaxed_in": "r²SCAN+U (U = 1 eV on Cr)", "starting_structure": "a calculated one from the Alexandria database"}, "values": {"refractive_index_at_long_wavelengths": 2.1, "electronic_permittivity": 4.39, "refractive_index_at_589_nm": 2.14, "refractive_index_at_589_nm_by_polarisation": {"across c": 2.16, "along c": 2.11}, "birefringence_at_long_wavelengths": 0.041, "birefringence_at_589_nm": 0.043, "abbe_number": 34, "onset_of_direct_absorption_at_1_per_μm_eV": 4.71, "onset_above_band_gap_eV": 0.1, "onset_of_direct_absorption_at_10_per_μm_eV": 5.11, "direct_absorption_at_589_nm_per_μm": 0, "efficiency_of_an_ideal_solar_cell_0.5_μm_thick_by_direct_absorption_percent": 0.0}, "ground_state": {"method": "r²SCAN+U", "program": "dft", "energy_above_hull_meV_per_atom": 63, "magnetic_order": "antiferromagnetic"}, "notes_on_the_results": {"notes": ["Every transition is moved up by 1.53 eV, which makes the least direct gap 4.68 eV, as in HSE06. The band gap in HSE06 is 4.61 eV, and without phonons nothing is absorbed between the two.", "The transition across r²SCAN+U's least direct gap is weak: its Kane energy 2|p|²/m is 0.02 eV, as a mean over polarisations (0.01 across c and 0.04 along c). The first transition at that point whose mean Kane energy is 1 eV or more lies 2.29 eV higher.", "The polarisations' onsets lie close together: their spread, from where one reaches 1 per μm to where all do, is 0.03 eV.", "Up to 12 eV, the mean ε₂, smoothed, has peaks of 2.0 at 5.4 eV, 6.2 at 8.1 eV and 6.0 at 9.8 eV."]}, "run_times": {"this_property": ["HSE06 single point with band energies (20 atoms, 32 k-points, bands at 1 k-point, spin-polarised): 75 s on 16 vCPUs (AMD EPYC).", "r²SCAN+U single point with independent-particle optics, 2 runs (20 atoms, 196 k-points, spin-polarised): 34 s (1 k-point for the optics, 70 empty bands) and 23 min (92 empty bands) on 16 vCPUs (AMD EPYC).", "Together these used 6.6 vCPU-hours."]}}